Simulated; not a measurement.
{"formula": "BaAs2O6", "space_group": "C2/c", "property": "point defect", "of": {"defect": "O vacancy", "site": ["O", "8f", 0.1834, 0.3844, 0.0374]}, "method": {"name": "HSE06 supercell at one k-point, with the atoms held where r²SCAN left them after a search in PBEsol, and corrected for its size", "program": "VASP 6.6.1, with our DFT code for the band gap and the permittivities, and pydefect 0.10.1 for the correction", "known_error": "Seven anion vacancies' levels were 0.5 eV from measured ones on average."}, "notes": ["The remaining notes are on the crystal's structure and ground state.", "A real form can lie above another if it is made at high pressure or temperature. DFT can also misrank two forms, as r²SCAN puts rutile above anatase, and hcp Co above bcc.", "The gap in r²SCAN is typically 20 to 30% too narrow, by our tests."], "caution": "Some of these results are doubtful; see the notes after them.", "structure": {"cell": {"a": 7.358, "b": 17.848, "c": 4.991, "beta": 128.47}, "sites": [["Ba", "4e", 0, 0.1442, 0.25], ["As", "4e", 0, 0.5344, 0.25], ["As", "4e", 0, 0.6878, 0.25], ["O", "8f", 0.1443, 0.2678, 0.6459], ["O", "8f", 0.1776, 0.4695, 0.6059], ["O", "8f", 0.1834, 0.3844, 0.0374]], "relaxed_in": "r²SCAN", "starting_structure": "a calculated one from the Materials Project"}, "values": {"host_band_gap_eV": 5.0, "stable_charges": null, "transition_levels": [{"charges": "+2/0", "above_valence_band_eV": 2.34, "below_conduction_band_eV": 2.66}, {"charges": "0/-2", "above_valence_band_eV": null, "below_conduction_band_eV": null}]}, "ground_state": {"method": "r²SCAN", "program": "our DFT code", "energy_above_hull_meV_per_atom": 10, "magnetic_order": "none"}, "notes_on_the_results": {"notes": ["Charges from +2 to −2 were calculated, in a supercell of 72 atoms whose images lie 9.8 Å apart. There, at one mean-value k-point, away from Γ, VASP relaxed 13 defect structures with PBEsol, and then, with r²SCAN, the best at each charge that the defect held. A relaxation stops, often at its first step in the second functional, once it is predicted to gain under 4 meV more in the first or 8 meV in the second, and that gain is counted. One that runs out of steps may have up to 50 meV left. The size correction (after Kumagai and Oba) uses a static permittivity of 9.1 to 10.0 by axis. Of three sites it is on the one that is lowest at a charge of +2, by 0.35 and 0.94 eV in PBEsol. Its other charges were started only there, and on another site its levels may differ.", "VASP then ran HSE06 on five of the defect's structures and on the perfect cell, with the atoms held. Those are the states that were stable in r²SCAN or might become so, and the hybrid hasn't tested any other charge. The valence-band top is the perfect cell's highest level, moved by r²SCAN's step from its k-point to the true top, and the gap of 5.0 eV is HSE06's by our DFT code.", "The study in r²SCAN has these doubts. At a charge of −2, but for the move of the conduction-band bottom to HSE06's, electrons are bound hardly more deeply than in the perfect crystal, if at all, and may lie on the host. So that charge isn't counted. Whether a charge more negative than 0 is stable isn't known, since that turns on an energy that this method can't give. The hybrid ran only on its structures, so a level beside a charge of −2 isn't settled here either.", "As the Fermi level rises through the gap, the defect's charge seems to go from +2 to 0, then −2. (+2/0) lies 2.34 eV above the valence-band top and 2.66 eV below the conduction-band bottom. It takes more than one electron at once (negative U), and there the charge +1 lies 0.34 eV higher. (0/−2) isn't settled, and came out 3.72 eV above the valence-band top and 1.28 eV below the conduction-band bottom. It takes more than one electron at once (negative U), and there the charge −1 lies 0.31 eV higher.", "Counting from the valence-band top, the study from r²SCAN's energies, in the same gap, has (+2/0) at 2.27 eV; (0/−2) at 3.64 eV. Not all of that study's levels are settled.", "At a charge of +2, its 2 nearest As (at first 1.77 to 1.89 Å away) move by 0.3 to 0.7 Å outwards. At a charge of 0, its 2 nearest As (at first 1.77 to 1.89 Å away) move by up to 0.2 Å outwards and 0.2 Å inwards. At a charge of −2, its 2 nearest As (at first 1.77 to 1.89 Å away) move about 0.1 Å inwards.", "HSE06 often makes so wide a gap too narrow, by a few tenths of an eV or, in the widest, by over 2 eV, so levels may lie further from one edge or both than is given, and one just inside the true gap may be missed.", "The remaining notes are on the crystal's structure and ground state.", "The crystal lies 10 meV per atom above another structure of this formula, one built by analogy with a form of SrAs₂O₆, in space group P6_3/mcm."]}, "run_times": {"this_property": ["Our DFT code, r²SCAN single point (18 atoms, 36 k-points): 9 s on 4 vCPUs (AMD EPYC).", "Our DFT code, HSE06 single point (18 atoms, 24 k-points): 38 s on 16 vCPUs (AMD EPYC).", "Our DFT code, r²SCAN single point with band energies (18 atoms, 72 k-points, bands at 4 k-points): 16 s on 4 vCPUs (AMD EPYC).", "Our DFT code, r²SCAN DFPT Γ-point phonons, permittivity and Born charges with their ground state (18 atoms, 36 k-points, further k-points of its own for the field's response): 40 s on 16 vCPUs (AMD EPYC).", "pydefect, finite-size charge corrections, 19 runs: 2 to 3 s each on 4 vCPUs, summing to 49 s.", "Its runs, timed or not, include those on the perfect crystal, and the semilocal search for the defect's structures."]}}